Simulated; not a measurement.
{"material": "amorphous SiO₂/largely crystalline HfO₂ with an oxide layer of 75% Mg and 25% Li", "family": "dipole layers between amorphous silica and largely crystalline hafnia", "design": {"dopant": "Mg", "codopant": "Li", "share": 25}, "added_cations_1e14_per_cm2": {"Li": 1.81, "Mg": 5.44}, "method": "Learned potentials made this structure. NEP89 quenched the two films, and PET-MAD relaxed them, and then, with every mass set to 25 u, melted the middle of the stack at 5000 K, held it at 3200 K for 4.5 ps, cooled it to 1400 K in 9 ps and then to 100 K, and relaxed it. r²SCAN at 500 eV (PAW, Γ point, dipole correction) then relaxed it for up to 12 steps, towards 0.12 eV/Å. Atoms tagged 0 stayed where the potentials put them, and those tagged 2 moved as one body. The undoped stacks' and crystalline oxides' values were calculated beforehand in the DFT code, with the same PAW files. A threshold shift is the vacuum step of a blank, which is the same stack with a layer of HfO₂, less this stack's.", "check_against_measurements": "This method missed its check: for six elements, differences between mean shifts were 0.32 V off, where 0.25 was allowed and predicting no change gives 0.44. That supports a large change's direction, and not its size. The other quantities are unchecked. No measured shift was compared for Li.", "limits": "There is no silicon channel, gate metal or fixed charge, and the layer was put at the interface by hand. The potentials have no explicit long-range electrostatics. PET-MAD's energies favour large dipoles more than r²SCAN's do, so it probably exaggerates differences between layers. The slab's free faces can set its gap. The melt's height is fixed by an assumed volume for each oxide, which the added thickness mostly repeats.", "note": "This is one small glass. Its step scatters from glass to glass by 0.6 to 1.2 V, depending on the layer, so only the mean of many is a prediction. A state's shares are as the DFT code divides it among the atoms, and another division would give other shares.", "zero_of_the_shifts": "The blank only adds HfO₂ to HfO₂, which should shift nothing, yet its vacuum step lies 0.26 ± 0.05 V from that of the stack with no layer, for an unknown cause. So the zero of these shifts is unsure by about that much, and those from the blank were mostly more negative than the measured ones.", "threshold_shift_of_all_cells_V": {"mean": -0.521, "standard_error": 0.086, "cells": 126, "mean_from_the_stack_with_no_layer": -0.262}, "r2SCAN": {"vacuum_step_hafnia_less_silica_eV": -0.104, "slab_gap_eV": 4.151, "highest_filled_state_shares": {"Si": 0.0, "O": 0.95, "Hf": 0.04, "Mg": 0.0, "Li": 0.0}, "lowest_empty_state_shares": {"Si": 0.18, "O": 0.69, "Hf": 0.01, "Mg": 0.11, "Li": 0.01}, "threshold_shift_V": -1.404, "largest_force_left_eV_per_angstrom": 0.066, "dopants": {"Li": {"effective_coordination_number": 2.95, "oxygen_bond_angstrom": 1.918, "share_of_its_oxygens_on_Si": 0.5, "share_of_its_oxygens_on_Hf": 0.5}, "Mg": {"effective_coordination_number": 3.57, "oxygen_bond_angstrom": 1.967, "share_of_its_oxygens_on_Si": 0.57, "share_of_its_oxygens_on_Hf": 0.52}}, "Si_O_Si_bridges": 43, "oxygens_on_one_Si": 10, "O_O_bonds": 0}, "structure_from_the_learned_potentials": {"cell_angstrom": [10.5, 10.5, 28.0], "elements": "Si O O O O O O Si O Si O O Si O Si Si O O O O O O O Si O Si Si Si O Si O O Si O Si O O O Si Si O O O O O O Si Si O O O O O O Si Si O O O O O Si Si O O O O Si O Si O Si O Hf Hf O Hf Hf Hf O O Hf Hf O O Hf Hf O Hf O O O O O O O Hf O Hf Hf O O O Hf O O O O O O Hf O O Hf O O O Hf O O O Hf O O O Hf O Hf O O O O O O O Hf Hf O Hf Hf O O O O O O Mg Mg O Mg O Li O Mg Mg O Li O Mg", "tags": "000101010101000101100110101010011100000101101001111000110010110010111110122221212221221211212122211112212211221111111222222112211121212112212111111111111111111", "positions_angstrom": [[4.192, 7.309, 6.292], [10.113, 2.678, 6.968], [5.676, 0.878, 5.17], [10.306, 4.023, 14.561], [7.445, 2.252, 6.676], [1.99, 7.477, 12.392], [2.158, 2.069, 6.447], [5.704, 7.889, 11.933], [2.629, 6.923, 6.065], [1.138, 2.568, 12.364], [1.363, 6.406, 8.393], [3.398, 5.299, 11.756], [7.486, 5.762, 8.627], [6.693, 7.176, 8.514], [5.198, 10.013, 5.99], [8.379, 0.314, 9.845], [8.448, 8.192, 6.426], [7.932, 5.22, 10.076], [10.327, 6.411, 13.46], [10.499, 6.681, 6.025], [5.989, 3.708, 5.303], [5.765, 1.158, 13.275], [0.316, 3.976, 12.053], [3.377, 1.341, 7.243], [6.884, 6.786, 11.866], [1.363, 6.176, 6.765], [9.781, 0.041, 12.47], [5.959, 2.256, 6.053], [6.264, 9.193, 12.661], [1.162, 3.162, 7.129], [6.44, 9.789, 7.011], [8.308, 0.273, 13.161], [4.47, 4.654, 10.74], [9.638, 0.115, 10.855], [8.837, 1.728, 7.273], [5.156, 6.067, 5.933], [8.263, 9.516, 8.829], [6.666, 4.734, 7.673], [5.213, 7.354, 9.131], [9.951, 4.789, 13.22], [4.788, 8.552, 5.386], [2.564, 7.066, 17.281], [4.856, 5.816, 9.655], [4.737, 2.256, 7.153], [7.082, 0.48, 10.855], [1.644, 3.34, 8.684], [6.424, 5.077, 6.079], [2.64, 9.235, 15.398], [2.803, 5.763, 14.281], [1.316, 8.259, 15.397], [8.385, 4.75, 12.65], [8.926, 6.031, 7.943], [8.643, 1.626, 8.881], [3.774, 10.405, 6.659], [6.803, 0.229, 12.474], [7.276, 5.235, 11.592], [4.245, 7.67, 7.89], [7.83, 5.786, 5.578], [5.154, 8.282, 10.451], [1.404, 4.589, 6.442], [10.405, 9.106, 12.902], [0.356, 7.598, 12.37], [8.938, 6.659, 6.433], [8.978, 0.225, 6.661], [2.706, 10.418, 14.382], [2.813, 1.052, 8.74], [3.829, 3.278, 10.141], [2.514, 2.396, 9.672], [1.619, 1.949, 10.932], [3.138, 6.439, 12.895], [5.901, 4.354, 11.527], [8.029, 9.513, 7.219], [5.836, 6.964, 16.994], [9.56, 1.442, 22.403], [4.312, 9.275, 21.302], [0.813, 7.836, 22.826], [6.061, 1.44, 22.403], [0.81, 2.995, 17.597], [9.56, 6.691, 22.402], [4.238, 9.541, 19.163], [2.562, 8.159, 21.009], [7.81, 9.278, 21.305], [2.561, 6.688, 22.399], [4.203, 4.25, 19.007], [0.808, 5.396, 22.768], [0.811, 4.025, 21.3], [9.593, 5.649, 18.648], [7.806, 5.398, 22.775], [2.569, 0.495, 18.723], [0.853, 9.563, 19.125], [7.812, 2.59, 22.829], [9.92, 1.634, 16.846], [6.061, 2.911, 21.014], [4.07, 8.426, 15.496], [7.812, 7.84, 22.83], [4.31, 7.837, 22.828], [7.809, 4.028, 21.303], [6.082, 4.219, 17.194], [7.711, 8.312, 17.258], [6.119, 0.414, 18.686], [7.814, 9.576, 19.153], [2.561, 2.908, 21.008], [4.309, 2.587, 22.828], [4.305, 8.196, 17.617], [7.806, 0.149, 22.778], [9.549, 0.189, 20.818], [6.032, 9.478, 17.269], [4.361, 2.758, 15.266], [0.813, 2.587, 22.827], [2.556, 0.184, 20.817], [2.548, 5.628, 18.729], [7.873, 6.781, 18.571], [4.342, 6.759, 19.051], [4.356, 2.907, 17.315], [0.06, 1.409, 13.026], [2.189, 4.501, 16.965], [0.772, 6.819, 19.046], [0.811, 9.275, 21.301], [9.56, 8.163, 21.014], [6.056, 0.188, 20.818], [0.808, 0.146, 22.77], [4.311, 4.026, 21.3], [2.557, 5.434, 20.816], [7.908, 1.558, 18.719], [7.77, 4.329, 19.166], [6.061, 6.688, 22.402], [6.055, 5.437, 20.816], [6.064, 5.619, 18.641], [0.781, 1.568, 19.05], [9.532, 9.353, 17.23], [4.311, 0.146, 22.773], [10.169, 7.262, 11.0], [6.062, 8.162, 21.014], [4.357, 1.529, 18.889], [9.548, 5.438, 20.817], [7.797, 3.053, 17.334], [9.588, 0.365, 18.634], [9.56, 2.913, 21.014], [2.561, 1.439, 22.4], [0.789, 8.225, 17.525], [4.31, 5.395, 22.772], [7.677, 7.964, 15.328], [9.561, 4.136, 17.324], [0.85, 4.28, 19.198], [7.86, 2.733, 15.36], [2.518, 1.918, 17.217], [10.394, 6.272, 9.474], [3.693, 1.444, 13.917], [6.025, 1.685, 17.021], [1.509, 6.08, 15.698], [10.107, 6.723, 16.804], [9.472, 7.493, 15.026], [4.606, 7.27, 12.978], [5.785, 7.65, 15.022], [6.155, 2.081, 14.988], [2.554, 9.664, 17.079], [3.052, 3.935, 14.572], [2.381, 2.724, 13.313], [9.622, 2.212, 14.91]]}, "structure_after_r2SCAN": {"cell_angstrom": [10.5, 10.5, 28.0], "elements": "Si O O O O O O Si O Si O O Si O Si Si O O O O O O O Si O Si Si Si O Si O O Si O Si O O O Si Si O O O O O O Si Si O O O O O O Si Si O O O O O Si Si O O O O Si O Si O Si O Hf Hf O Hf Hf Hf O O Hf Hf O O Hf Hf O Hf O O O O O O O Hf O Hf Hf O O O Hf O O O O O O Hf O O Hf O O O Hf O O O Hf O O O Hf O Hf O O O O O O O Hf Hf O Hf Hf O O O O O O Mg Mg O Mg O Li O Mg Mg O Li O Mg", "tags": "000101010101000101100110101010011100000101101001111000110010110010111110122221212221221211212122211112212211221111111222222112211121212112212111111111111111111", "positions_angstrom": [[4.192, 7.309, 6.292], [10.113, 2.678, 6.968], [5.676, 0.878, 5.17], [10.319, 4.018, 14.452], [7.445, 2.252, 6.676], [1.969, 7.541, 12.291], [2.158, 2.069, 6.447], [5.687, 7.935, 11.878], [2.629, 6.923, 6.065], [1.073, 2.623, 12.302], [1.363, 6.406, 8.393], [3.336, 5.351, 11.667], [7.486, 5.762, 8.627], [6.693, 7.176, 8.514], [5.198, 10.013, 5.99], [8.368, 0.316, 9.83], [8.448, 8.192, 6.426], [7.91, 5.197, 10.068], [10.334, 6.433, 13.398], [10.499, 6.681, 6.025], [5.989, 3.708, 5.303], [5.732, 1.227, 13.168], [0.231, 4.012, 11.93], [3.377, 1.341, 7.243], [6.872, 6.842, 11.781], [1.363, 6.176, 6.765], [9.756, 0.069, 12.431], [5.959, 2.256, 6.053], [6.222, 9.235, 12.627], [1.162, 3.162, 7.129], [6.44, 9.789, 7.011], [8.276, 0.31, 13.104], [4.447, 4.673, 10.725], [9.632, 0.128, 10.82], [8.837, 1.728, 7.273], [5.156, 6.067, 5.933], [8.263, 9.516, 8.829], [6.666, 4.734, 7.673], [5.213, 7.354, 9.131], [9.928, 4.824, 13.148], [4.788, 8.552, 5.386], [2.503, 7.188, 17.102], [4.868, 5.814, 9.634], [4.737, 2.256, 7.153], [7.06, 0.489, 10.806], [1.644, 3.34, 8.684], [6.424, 5.077, 6.079], [2.57, 9.35, 15.21], [2.761, 5.835, 14.193], [1.261, 8.361, 15.21], [8.345, 4.81, 12.642], [8.926, 6.031, 7.943], [8.643, 1.626, 8.881], [3.774, 10.405, 6.659], [6.773, 0.267, 12.422], [7.242, 5.274, 11.576], [4.245, 7.67, 7.89], [7.83, 5.786, 5.578], [5.122, 8.328, 10.406], [1.404, 4.589, 6.442], [10.366, 9.131, 12.851], [0.334, 7.634, 12.313], [8.938, 6.659, 6.433], [8.978, 0.225, 6.661], [2.624, 10.535, 14.19], [2.813, 1.052, 8.74], [3.83, 3.28, 10.132], [2.513, 2.396, 9.67], [1.59, 1.956, 10.902], [3.103, 6.493, 12.81], [5.862, 4.396, 11.546], [8.029, 9.513, 7.219], [5.772, 7.106, 16.819], [9.491, 1.583, 22.203], [4.243, 9.417, 21.102], [0.745, 7.978, 22.626], [5.992, 1.582, 22.204], [0.75, 3.107, 17.4], [9.491, 6.833, 22.202], [4.166, 9.68, 18.961], [2.493, 8.3, 20.81], [7.741, 9.42, 21.105], [2.493, 6.83, 22.199], [4.141, 4.387, 18.816], [0.739, 5.537, 22.569], [0.742, 4.166, 21.1], [9.543, 5.766, 18.449], [7.737, 5.539, 22.576], [2.5, 0.626, 18.534], [0.797, 9.701, 18.921], [7.743, 2.732, 22.629], [9.899, 1.69, 16.67], [5.993, 3.052, 20.814], [4.002, 8.553, 15.307], [7.744, 7.981, 22.63], [4.242, 7.978, 22.628], [7.741, 4.169, 21.103], [6.007, 4.368, 16.996], [7.628, 8.453, 17.088], [6.051, 0.545, 18.497], [7.736, 9.705, 18.945], [2.492, 3.05, 20.808], [4.24, 2.729, 22.628], [4.23, 8.325, 17.436], [7.737, 0.29, 22.578], [9.48, 0.33, 20.618], [5.951, 9.624, 17.059], [4.309, 2.881, 15.104], [0.745, 2.728, 22.627], [2.488, 0.326, 20.617], [2.486, 5.755, 18.54], [7.826, 6.905, 18.363], [4.278, 6.898, 18.868], [4.287, 3.038, 17.156], [0.014, 1.454, 12.958], [2.142, 4.612, 16.767], [0.703, 6.96, 18.863], [0.743, 9.416, 21.101], [9.491, 8.304, 20.814], [5.988, 0.329, 20.618], [0.739, 0.287, 22.571], [4.242, 4.167, 21.101], [2.489, 5.575, 20.616], [7.855, 1.684, 18.534], [7.694, 4.465, 18.963], [5.992, 6.83, 22.202], [5.986, 5.578, 20.616], [6.0, 5.761, 18.45], [0.716, 1.711, 18.871], [9.464, 9.446, 17.051], [4.243, 0.287, 22.573], [10.123, 7.283, 10.956], [5.993, 8.303, 20.814], [4.292, 1.666, 18.711], [9.48, 5.579, 20.617], [7.706, 3.193, 17.179], [9.535, 0.489, 18.44], [9.492, 3.054, 20.814], [2.492, 1.58, 22.201], [0.724, 8.348, 17.341], [4.242, 5.536, 22.572], [7.622, 8.089, 15.156], [9.492, 4.224, 17.15], [0.796, 4.413, 18.989], [7.81, 2.861, 15.202], [2.461, 2.03, 17.026], [10.413, 6.216, 9.493], [3.64, 1.56, 13.79], [5.967, 1.829, 16.858], [1.44, 6.209, 15.556], [10.093, 6.794, 16.603], [9.383, 7.551, 14.906], [4.585, 7.294, 12.893], [5.728, 7.786, 14.874], [6.102, 2.219, 14.843], [2.48, 9.784, 16.88], [2.9, 4.018, 14.568], [2.313, 2.844, 13.234], [9.545, 2.245, 14.794]]}, "run_times": ["melt and quench of 2 cells with the learned potential PET-MAD, 64 runs (159 atoms): 2,486 to 4,878 s each on 4 vCPUs (AMD EPYC, Intel Xeon).", "r²SCAN relaxation, 127 runs (159 atoms): 87 to 1,360 s each on 16 vCPUs (AMD EPYC, Intel Xeon).", "HSE06 single point, 4 runs (159 atoms): 569 to 758 s each on 16 vCPUs (Intel Xeon)."]}